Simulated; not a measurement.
{"formula": "Hf2Ir", "space_group": "I4/mcm", "property": "Mössbauer parameters", "of": {"nucleus": "193Ir"}, "method": {"name": "r²SCAN", "program": "dft", "known_error": "These runs use's own PAW data, which differ from the ground state's."}, "notes": ["Spin–orbit coupling is left out, which can move the gradients at and beside Hf and Ir. In our tests it moved some heavy elements' by next to nothing, and Bi's in Bi₂Se₃ by over half."], "caution": "The crystal's structure or ground state is in some doubt; see the notes after the results.", "values": {"sites": {"Ir": {"isomer_shift_mm_per_s": 2.27, "quadrupole_splitting_mm_per_s": -1.9, "Vzz_1e21_V_per_m2": -12.3, "asymmetry": 0, "Vzz_axis": "along c (towards a neighbouring Ir)"}}}, "structure": {"cell": {"a": 6.439, "c": 5.74}, "sites": [["Hf", "8h", 0.1753, 0.6753, 0], ["Ir", "4a", 0, 0, 0.25]], "relaxed_in": "r²SCAN", "starting_structure": "a guess, made by putting other elements into a known structure and scaling its cell"}, "ground_state": {"method": "r²SCAN", "program": "dft", "energy_above_hull_meV_per_atom": 57, "magnetic_order": "none"}, "notes_on_the_results": {"notes": ["The parameters are for atoms at rest. Velocities are for the γ ray of 73 keV. The splitting has the sign of eQVzz, for the ground level's tabulated quadrupole moment Q of +751 mb (Stone, IAEA, INDC(NDS)-0833, 2021).", "By Löwdin's projections in the DFT code, Ir's d orbitals hold 7.94 electrons, and dxy + dx²−y² − (dxz + dyz)/2 − dz² is +0.04, with z along the axis of Vzz. These counts move charge from anions to cations, so they compare only between sites with like neighbours, and to about 0.03 electron. A positive imbalance makes Vzz more positive, but uneven p orbitals, which aren't counted, often outweigh it.", "The isomer shift is against Ir metal, from the density at the nucleus by a straight line that is fitted to the measured shifts of 7 sites. So few sites make the known error itself unsure, and five of them are complex ions, which we calculated in salts of our own choice.", "The remaining notes are on the crystal's structure and ground state.", "The crystal lies 57 meV per atom above another structure of this formula, one from OQMD in space group Pnma."]}, "run_times": {"this_property": ["r²SCAN single point with electric field gradients (6 atoms, 15×15×15 k-mesh): 83 s on 4 vCPUs (Intel Xeon).", "r²SCAN single point with electric field gradients on a coarser k-mesh as a check (6 atoms, 12×12×12 k-mesh): 30 s on 4 vCPUs (Intel Xeon).", "r²SCAN single point (6 atoms, 9×9×9 k-mesh): 14 s on 4 vCPUs (Intel Xeon).", "Together these used 8.5 vCPU-minutes."]}}